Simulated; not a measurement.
{"formula": "Co6O5F7", "space_group": "P1", "property": "effective masses", "method": {"name": "r²SCAN+U without spin–orbit coupling or phonons, as the bare bands' conductivity masses, averaged over each edge's carriers at 300 K", "program": "The DFT code and BoltzTraP2 26.3.1"}, "notes": ["A carrier's mass is the harmonic mean over directions.", "The distance to the next band is the least at one k-point, among the states within 0.1 eV of the edge.", "A density-of-states mass is that of one band with both spins which would hold as many carriers.", "The moments are held in their order, which a real crystal may have lost at 300 K. Another order, even of nearly the same energy, can halve or double a heavy mass.", "These masses can depend strongly on the U, and with the same U two codes differed by a quarter in one of our tests. Real carriers in such a crystal may hop as small polarons, which are left out.", "Coordinates of k are in the reciprocal axes of the conventional cell.", "The remaining notes are on the crystal's structure and ground state.", "In our tests on five chlorides and bromides, the gap in r²SCAN with a U was up to 1.5 eV too narrow. We have tested no fluoride, whose gap may be several eV too narrow.", "r²SCAN+U can choose the wrong magnetic order, or give one to a crystal that really has none."], "caution": "Some of these results are doubtful; see the notes after them.", "structure": {"cell": {"a": 5.461, "b": 5.549, "c": 6.921, "alpha": 74.85, "beta": 73.85, "gamma": 71.9}, "sites": [["Co", "1a", 0, 0, 0], ["Co", "1a", 0.0194, -0.0139, 0.5099], ["Co", "1a", 0.3452, 0.3079, 0.6684], ["Co", "1a", 0.3737, 0.3004, 0.1727], ["Co", "1a", 0.6938, 0.6782, 0.3418], ["Co", "1a", 0.6977, 0.5971, 0.8181], ["O", "1a", 0.2639, 0.2135, 0.4644], ["O", "1a", 0.4526, 0.3922, 0.8747], ["O", "1a", 0.6628, 0.0164, 0.1656], ["O", "1a", 0.7939, 0.7439, 0.5377], ["O", "1a", 0.9989, 0.325, 0.8286], ["F", "1a", 0.0698, 0.607, 0.1677], ["F", "1a", 0.1309, 0.0667, 0.1991], ["F", "1a", 0.3279, 0.6797, 0.4973], ["F", "1a", 0.3933, 0.9169, 0.8424], ["F", "1a", 0.6088, 0.5471, 0.1368], ["F", "1a", 0.7053, 0.2911, 0.5046], ["F", "1a", 0.9262, 0.8489, 0.8141]], "relaxed_in": "r²SCAN+U (U = 2.3 eV on Co)", "starting_structure": "a calculated one from the Materials Project"}, "values": {"electron_mass_mₑ": 3.2, "electron_masses_by_direction_mₑ": {"at 22° from [1−1−1]": 2.1, "at 27° from [1−10]": 3.1, "at 24° from [110]": 7.5}, "electron_density_of_states_mass_mₑ": 2.2, "effective_density_of_conduction_states_at_300_K_per_cm3": 8.1e+19, "conduction_bottom_at": "zone-boundary point k = (0, 0, 0.5)", "distance_to_the_next_conduction_band_of_its_spin_eV": 0.08, "distance_to_the_conduction_bottom_of_the_other_spin_eV": 0.04, "hole_mass_mₑ": 4.9, "hole_masses_by_direction_mₑ": {"at 2° from c": 2.6, "at 6° from the normal to the bc plane": 6.6, "at 10° from the normal to the ac plane": 13}, "hole_density_of_states_mass_mₑ": 5.7, "effective_density_of_valence_states_at_300_K_per_cm3": 3.4e+20, "valence_top_at": "near k = (0.33, −0.27, 0.51)", "distance_to_the_next_valence_band_of_its_spin_eV": 0.13, "distance_to_the_valence_top_of_the_other_spin_eV": 0.02}, "ground_state": {"method": "r²SCAN+U", "program": "dft", "energy_above_hull_meV_per_atom": 134, "magnetic_order": "ferrimagnetic", "kind_of_order_is_decided_in_this_method": false}, "notes_on_the_results": {"notes": ["HSE06 puts the valence top at zone-boundary point k = (0.5, 0.5, 0), so the holes' masses may differ from these.", "The gap of these bands, 0.68 eV, is well under HSE06's, 1.72, but HSE06 can overstate the gaps of such compounds, so either may be the nearer.", "The remaining notes are on the crystal's structure and ground state.", "Another structure of this formula, one from the Materials Project in space group P1 too but with its atoms arranged differently, lies 19 meV per atom below the crystal."], "on_the_method": {"known_error": "We have no test on magnets or on bands as narrow as its electrons' and holes', whose masses depend strongly on the functional and the U, and whose real carriers often hop as small polarons."}}, "run_times": {"this_property": ["r²SCAN+U single point with band energies, 6 runs (18 atoms, 224 k-points, spin-polarised): from 39 s (bands at 1 k-point) to 1.8 min (bands at 320 k-points) on 16 vCPUs (AMD EPYC), summing to 8.3 min.", "BoltzTraP2, band interpolation and Boltzmann transport (18 atoms, 9 bands, 686 irreducible k-points): 21 s on 4 vCPUs (AMD EPYC).", "Together these used 2.2 vCPU-hours."]}}